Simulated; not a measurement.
{"material": "amorphous SnO₂", "defect": "Ti in place of Sn", "method": "These results are calculated by density functional theory, in the hybrid HSE06 unless a key names another functional. The film is modelled by 6 periodic cells, with no surface, which were chosen from 8 for a low energy and a wide gap. First the learned potential PET-MAD-S 1.6 quenched them from the melt at about 60 K/ps, with springs to keep hot anions from pairing. r²SCAN then aged each by keeping whichever of over 100 local disturbances lowered it, and r²SCAN+rVV10 relaxed it to zero stress. Plain r²SCAN then relaxed its atoms once more. Each site is a random Sn atom of a cell. The film only relaxes about the defect, and isn't melted or annealed with it, so an impurity that was there during growth may be bonded otherwise. Our plane-wave PAW DFT code relaxed each charge at fixed volume and spin, first in r²SCAN (500 eV) from distorted starts and from the neighbouring charges' structures, and then in HSE06 (450 eV) from the best of those, at the k-point (¼, ¼, ¼), with Γ too for the band edges. Spin–orbit coupling and zero-point motion are left out. Charged cells have Kumagai and Oba's correction, and vertical levels that of Gake et al., both in our own code, with the film's dielectric constants from perturbation theory in r²SCAN, at Γ in one to three of its cells.", "known_error": "In our tests, mostly on vacancies, H and main-group guests in oxides and nitrides, a site's thermodynamic level in HSE06 moved by 0.05 eV in VASP at the same structures (root mean square), by 0.2 in a cell four times as large, and by 0.2 with 60% more starts, which moved a mean of six sites by 0.1. Most hardly moved, and a few by 1 eV or more. Those starts moved HSE06's vertical levels by 0.4 eV, and formation energies in both HSE06 and r²SCAN by 0.2, apart from two sites in Si₃N₄. Where we compared them, HSE06's gaps of such cells lay from about 1.5 eV under measured ones (SiO₂ and AlN) to about 1 over (Nb₂O₅), so whether a level near an edge is in a real film's gap isn't settled.", "check_against_measurements": "In HSE06, eleven vertical levels in amorphous oxides were 0.9 eV from measured absorption, photoemission and detrapping energies (root mean square), which misses our bar of 0.6, though an absorption also has the attraction that these leave out. The error in a change was 1.2 eV, against 2.1 for predicting none. HSE06's thermodynamic levels in two silicate glasses failed against redox potentials in melts: under 80% of pairs were in order, and changes were worse than predicting none. A melt compensates each charge and these cells don't, and the errors follow the defect's charge, by about 1 eV for each unit.", "definitions": "A level is the Fermi level at which two relaxed charges are equal in energy, whatever barrier lies between them. A vertical level keeps the atoms of its first charge, and has no attraction between electron and hole. Each method's edges are its own highest filled and lowest empty levels of the same cell with nothing added. They can be tail states, and they and the film's own traps can lie on the miscoordinated atoms that a fast quench leaves. U is the level at which a charge gains an electron less that at which it loses one. It is given only at sites where every carrier is on or beside the defect, and the spin on the Ti changes in both steps with no bond between anions made or broken, so its mean needn't be the difference of the mean levels. A carrier counts as spread if under about half of it lies in a sphere of 15 atoms' volume. So small a cell can't hold a shallow, hydrogen-like state. A state with no unpaired electron is spin-restricted. Each method has its own state of each charge, which is the lowest that it found, except that one with a spread carrier has to be 0.7 eV lower to count, and one with a carrier trapped elsewhere 0.5 eV. Charges that weren't tried can be lower, as the film itself can trap further carriers. A bond is any contact within 0.45 Å of the covalent radii's sum that no third atom bridges at over 80°. Formation energies have the Fermi level at the method's own valence edge, and exchange atoms with ω-Ti and grey Sn. They leave out what the glass itself gained, where undoing the defect shows a gain. If the Ti held all the change, its formal valence would be the charge plus 4. An atom's spin or share is that in its Voronoi cell.", "charges_tried": ["+1", "0", "−1", "−2"], "site": "5 of 6", "place_angstrom": [3.07, -0.22, 1.71], "bonds_of_the_Sn_that_was_there_in_r2scan": "O at 2.01, O at 2.02, O at 2.04, O at 2.05, O at 2.08, O at 2.34 Å", "the_host_cells_atoms_by_number_of_bonds_in_r2scan": {"O": {"2": 4, "3": 64, "4": 2}, "Sn": {"5": 5, "6": 27, "7": 3}}, "structure_before_relaxing_made_from_the_r2scan_host": {"lattice_angstrom": [[10.999, 0.039, -0.393], [0.041, 11.011, -0.173], [-0.396, -0.174, 11.246]], "positions_angstrom": {"O1": [5.16, 1.58, 5.37], "O2": [10.56, 9.31, 7.0], "O3": [10.29, 1.19, 9.83], "O4": [6.79, 6.01, 6.12], "O5": [5.64, 6.59, 3.9], "O6": [10.06, 11.08, 2.39], "O7": [3.19, 2.37, 7.11], "O8": [4.18, -0.29, 0.01], "O9": [5.4, 4.5, 10.66], "O10": [1.7, 9.64, 9.45], "O11": [12.05, 3.11, 1.48], "O12": [3.47, 4.23, 0.75], "O13": [0.71, -0.47, 5.61], "O14": [5.01, 7.01, 1.04], "O15": [10.18, 3.04, 3.73], "O16": [3.31, -0.36, 6.26], "O17": [2.47, 1.65, 10.65], "O18": [0.28, 3.88, 10.77], "O19": [10.92, 8.22, 2.92], "O20": [6.05, 0.03, 3.62], "O21": [4.63, 1.61, 9.23], "O22": [2.58, 7.55, 3.49], "O23": [3.5, 5.84, 5.89], "O24": [7.61, 5.75, 9.21], "O25": [5.0, 4.12, 6.96], "O26": [7.13, 2.93, 7.79], "O27": [7.72, 1.89, 2.9], "O28": [1.8, 4.01, 5.3], "O29": [8.83, 4.14, 5.63], "O30": [1.65, 6.18, 11.36], "O31": [4.66, 9.42, 1.79], "O32": [8.1, 6.83, 0.45], "O33": [9.49, 3.71, 8.27], "O34": [7.95, 8.96, 8.23], "O35": [3.22, 4.44, 9.3], "O36": [4.24, 3.69, 3.84], "O37": [2.08, 5.08, 2.97], "O38": [7.77, 4.01, 1.56], "O39": [9.13, 8.02, 5.48], "O40": [1.6, 7.79, 5.93], "O41": [6.19, 11.22, 7.11], "O42": [0.93, 4.31, 7.7], "O43": [1.56, 1.57, 4.4], "O44": [6.83, 9.16, 5.61], "O45": [9.15, 0.39, 7.73], "O46": [7.7, 10.98, 0.9], "O47": [7.83, 8.57, 2.98], "O48": [0.97, 6.83, 8.59], "O49": [8.4, 6.04, 3.49], "O50": [4.33, 9.01, 4.5], "O51": [-0.01, 5.86, 5.43], "O52": [10.19, 6.53, 10.22], "O53": [1.21, 0.37, 1.1], "O54": [1.89, 8.91, 0.87], "O55": [4.59, 9.71, 8.84], "O56": [9.59, 6.15, 7.47], "O57": [-0.06, 1.91, 6.45], "O58": [7.27, 0.79, 9.9], "O59": [8.19, 2.99, 10.65], "O60": [1.47, 0.69, 8.34], "O61": [5.68, 2.21, 1.03], "O62": [6.97, 8.93, -0.85], "O63": [1.99, 10.18, 3.09], "O64": [9.65, 8.79, 0.7], "O65": [3.67, 1.5, 2.64], "O66": [10.3, 5.55, 1.67], "O67": [3.43, 7.5, 10.03], "O68": [6.59, 3.73, 4.27], "O69": [8.82, 11.02, 4.71], "O70": [10.29, 9.07, 9.7], "Sn71": [8.4, 3.98, 3.48], "Sn72": [6.51, 10.19, 8.89], "Sn73": [2.29, 9.3, 4.84], "Sn74": [1.85, 6.11, 4.68], "Sn75": [5.34, 10.54, 5.31], "Sn76": [7.97, 4.87, 7.37], "Sn77": [5.09, 8.84, -0.18], "Sn78": [0.31, 9.62, 1.94], "Sn79": [-0.17, 5.15, 9.22], "Sn80": [7.42, 7.38, 4.67], "Sn81": [8.59, 1.99, 8.88], "Sn82": [2.4, 3.07, 3.42], "Sn83": [10.82, 3.91, 5.6], "Sn84": [-0.12, -0.47, 9.06], "Sn85": [10.83, 7.4, 6.47], "Sn86": [3.59, 5.68, 10.91], "Sn87": [5.25, 4.98, 5.13], "Sn88": [5.58, 2.09, 3.35], "Sn89": [7.99, 10.62, 2.82], "Sn90": [7.33, 4.84, 11.03], "Sn91": [1.1, 7.9, 10.33], "Sn92": [2.93, 4.38, 7.31], "Sn93": [3.11, 0.05, 9.41], "Sn94": [8.58, 7.84, 10.12], "Sn95": [8.66, 9.8, 6.38], "Sn96": [4.52, 3.03, -0.44], "Sn97": [9.34, 7.26, 2.1], "Sn98": [-0.47, 0.97, 4.65], "Sn99": [4.43, 7.76, 2.85], "Sn100": [1.85, 1.08, 6.4], "Sn101": [1.06, 2.13, 0.14], "Sn102": [5.31, 2.14, 7.32], "Sn103": [7.63, 1.91, 0.76], "Sn104": [12.01, 5.13, 0.87], "Ti105": [3.07, -0.22, 1.71]}}, "gap_in_hse06_ev": 2.3, "gap_in_r2scan_ev": 1.23, "levels": [{"charges": "+1/0", "above_valence_edge_in_hse06_ev": 0.7, "below_conduction_edge_in_hse06_ev": 1.6, "above_valence_edge_in_r2scan_ev": 0.0, "notes_on_hse06": ["Here the spin changes on the atoms beside the Ti, and hardly on the Ti itself."]}, {"charges": "0/−1", "above_valence_edge_in_hse06_ev": 3.62, "below_conduction_edge_in_hse06_ev": -1.32, "notes_on_hse06": ["Here it lies above the conduction edge, so charge −1 is at best metastable."]}, {"charges": "−1/−2", "above_valence_edge_in_hse06_ev": null, "below_conduction_edge_in_hse06_ev": null, "notes_on_hse06": ["Here there is no value, as a carrier is spread over the cell at charge −2."]}], "vertical_levels": [{"from_charge": "+1", "to_charge": "0", "above_valence_edge_in_hse06_ev": 2.0, "below_conduction_edge_in_hse06_ev": 0.3}, {"from_charge": "−1", "to_charge": "0", "above_valence_edge_in_hse06_ev": 2.55, "below_conduction_edge_in_hse06_ev": -0.25, "notes_on_hse06": ["Here it lies within the conduction band."]}], "states_in_hse06": [{"charge": "+1", "unpaired_electrons": 1, "carriers": "on or beside the defect", "lowest_of_the_charges_tried_at_fermi_levels": "below 0.70 eV", "formation_energy_in_r2scan_ev": -4.41, "correction_included_in_hse06_ev": 0.04, "bonds_of_the_added_Ti": "O at 1.81, O at 1.89, O at 1.93, O at 1.96, O at 1.97, O at 2.57 Å", "atoms_with_most_spin": [{"atom": "O54", "spin": 0.82, "from_the_added_atom_angstrom": 2.6, "bonds": "Sn at 2.07, Sn at 2.09, Ti at 2.57 Å"}, {"atom": "O53", "spin": 0.11, "from_the_added_atom_angstrom": 2.0, "bonds": "Ti at 1.96, Sn at 2.08, Sn at 2.23 Å"}], "other_minima": [{"uncorrected_energy_over_this_in_hse06_ev": 0.48, "unpaired_electrons": 1}, {"uncorrected_energy_over_this_in_hse06_ev": 0.63, "unpaired_electrons": 1}], "unpaired_electrons_tried_in_either_method": [1], "starts": {"HSE06": 3, "r²SCAN": 14}, "largest_force_ev_per_angstrom": 0.024, "relaxed_positions_of_atoms_that_moved_over_0.15_angstrom": {"O8": [4.02, -0.25, 0.13], "O30": [1.66, 6.36, 11.46], "O31": [4.51, 9.47, 1.8], "O53": [1.35, 0.29, 1.1], "O54": [1.78, 8.94, 0.76], "O55": [4.56, 9.79, 8.99], "O66": [10.44, 5.64, 1.63], "Sn91": [1.01, 7.87, 10.19], "Ti105": [3.13, -0.1, 1.83]}}, {"charge": "0", "unpaired_electrons": 0, "lowest_of_the_charges_tried_at_fermi_levels": "above 0.70 eV", "formation_energy_in_r2scan_ev": -4.41, "bonds_of_the_added_Ti": "O at 1.86, O at 1.87, O at 1.89, O at 1.94, O at 2.03, O at 2.53 Å", "unpaired_electrons_tried_in_either_method": [0], "starts": {"HSE06": 2, "r²SCAN": 7}, "largest_force_ev_per_angstrom": 0.015, "relaxed_positions_of_atoms_that_moved_over_0.15_angstrom": {"O8": [4.01, -0.26, 0.12], "O53": [1.39, 0.43, 1.14]}}, {"charge": "−1", "unpaired_electrons": 1, "carriers": "on or beside the defect", "correction_included_in_hse06_ev": 0.19, "bonds_of_the_added_Ti": "O at 1.94, O at 1.97, O at 2.02, O at 2.04, O at 2.07, O at 2.71 Å", "atoms_with_most_spin": [{"atom": "Ti105", "spin": 0.85}], "other_minima": [{"uncorrected_energy_over_this_in_hse06_ev": -0.48, "unpaired_electrons": 1, "carriers": "some spread over the cell"}], "unpaired_electrons_tried_in_either_method": [1], "starts": {"HSE06": 2, "r²SCAN": 8}, "largest_force_ev_per_angstrom": 0.017, "relaxed_positions_of_atoms_that_moved_over_0.15_angstrom": {"O30": [1.62, 6.14, 11.12], "O52": [10.11, 6.62, 10.12], "O54": [1.74, 8.75, 0.86], "O55": [4.54, 9.79, 8.7], "O66": [10.51, 5.67, 1.59], "O67": [3.73, 7.46, 9.92], "O70": [10.15, 9.17, 9.68], "Sn91": [0.85, 7.91, 10.34], "Sn104": [12.2, 5.1, 0.83], "Ti105": [3.18, -0.13, 1.81]}}, {"charge": "−2", "unpaired_electrons": 0, "carriers": "some spread over the cell", "bonds_of_the_added_Ti": "O at 1.85, O at 1.88, O at 1.89, O at 1.94, O at 2.02, O at 2.50 Å", "other_minima": [{"uncorrected_energy_over_this_in_hse06_ev": 0.5, "unpaired_electrons": 2}], "unpaired_electrons_tried_in_either_method": [0, 2], "starts": {"HSE06": 5, "r²SCAN": 10}, "largest_force_ev_per_angstrom": 0.013, "relaxed_positions_of_atoms_that_moved_over_0.15_angstrom": {"O8": [4.01, -0.24, 0.11], "O31": [4.51, 9.47, 1.8], "O53": [1.37, 0.41, 1.14]}}]}